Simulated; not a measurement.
{"formula": "Ti2AlC", "space_group": "P6_3/mmc", "property": "the elastic constants, and the bulk, shear and Young's moduli", "method": {"name": "small strains, starting from the crystal as relaxed in optB86b-vdW", "program": "VASP 6.6.1", "run_in": "optB86b-vdW", "as_run": ["VASP strained the relaxed crystal, in optB86b-vdW."], "in_general": "The cell is strained slightly along each independent direction, its atoms are relaxed, and the elastic constants are read from the stresses, in the ground state's own method and magnetic order. The moduli are Hill's means for a dense polycrystal at 0 K. They say how a perfect crystal gives at first, and nothing of when it yields or breaks. Our DFT code, VASP or ABINIT gives the forces and stresses, and our own scripts fit the constants to them. Outside our DFT code they also relax the atoms, and they correct VASP's stress for its cutoff."}, "notes": ["VASP strained the relaxed crystal, in optB86b-vdW."], "values": {"bulk_modulus_in_GPa": 142, "shear_modulus_in_GPa": 117, "Young's_modulus_in_GPa": 275}, "structure": {"cell": {"a": 3.054, "c": 13.67}, "sites": [["Ti", "4f", "1/3", "2/3", 0.5837], ["Al", "2c", "1/3", "2/3", 0.25], ["C", "2a", 0, 0, 0]], "relaxed_in": "optB86b-vdW", "starting_structure": "a calculated one from the Materials Project"}, "notes_on_the_results": {"notes": ["Elastic constants in GPa (atoms relaxed under strains of about 2%, x along a and y in the plane of a and b): C₁₁ = 310, C₁₂ = 63.9, C₁₃ = 63.8, C₃₃ = 278, C₄₄ = 113.", "A polycrystal, by Hill's mean: bulk modulus 142 GPa, shear modulus 117 GPa, Young's modulus 275 GPa, Poisson's ratio 0.18."]}, "run_times": {"this_calculation": ["The learned potential PET-OMat, finite-difference Hessian to precondition DFT's relaxation, 4 runs (8 atoms): 8 to 10 s each on 4 vCPUs (AMD EPYC), summing to 34 s.", "VASP, optB86b-vdW relaxation in a fixed cell for the elastic constants, 4 runs (8 atoms, 2,420 k-points): from 4.9 min (2 steps) to 20 min (3 steps) on 16 vCPUs, summing to 50 min.", "Together these used 13 vCPU-hours."]}}